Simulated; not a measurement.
{"formula": "RbLaSnSe3", "space_group": "P2_1/m", "property": "orbital make-up of the electronic states", "method": {"name": "r²SCAN+rVV10, with Löwdin's projections of the states", "program": "our DFT code", "known_error": "In our tests on 61 crystals, our DFT code and VASP agreed within 0.05 eV on a centre and 1 point on a share nine times in ten, but another choice of orbitals often changes a share by 10 to 60% of itself, and typically moves a centre by 0.1 eV, or by 0.3 for an early metal's d and 0.7 for a metal's p."}, "notes": ["Our DFT code projects the states on free atoms' orbitals, made orthogonal by Löwdin's method, and our own script averages over energy, so counts and shares are approximate.", "A shell's centre is the mean energy of the middle 80% of its filled states, over all its element's atoms, and its marks are the means around their 10% and 90% points. Its count includes its share of the bonds, so a formally empty shell has one too.", "Energies are from the valence-band top, and states are counted down to −12 eV, or −17 for Rb 4p, La 5d, Sn 5s, Sn 5p and Se 4p. A shell may have gaps between its marks, so its centre is a mean and needn't be a level. Weight in a distant band can pull a mark far out, and the centre too.", "The shares of the highest filled and the lowest empty state are means over any states that are degenerate with them. Those within 0.3 eV can differ, since a flatter band nearby can outweigh that state.", "The rest of the states lies in shells that aren't named, such as most elements' outer s, or in no orbital, as between the atoms. Most metals' empty p shells aren't projected on, so their neighbours' counts and shares take in part of that weight.", "The d shell of La is wide enough to take in part of the neighbours' states, so its weight in the filled states can be too high.", "The f shell of La is empty in the free atom, so its count is mixed in from other states, and its weight in the filled states depends much on the projection.", "These states are calculated without spin–orbit coupling, which would split Rb 4p, Se 4p and Sn 5p.", "The remaining notes are on the crystal's structure and ground state.", "The gap in r²SCAN+rVV10 is typically 20 to 30% too narrow, by our tests."], "values": {"filled_shells": {"Rb 4p": {"electrons_per_atom": 6.0, "centre_eV": -11.06, "lower_mark_eV": -11.4, "upper_mark_eV": -11.0}, "La 5d": {"electrons_per_atom": 1.8, "centre_eV": null, "lower_mark_eV": null, "upper_mark_eV": -1.4}, "La 4f": {"electrons_per_atom": 0.2, "centre_eV": -1.36, "lower_mark_eV": -3.3, "upper_mark_eV": -0.8}, "Sn 5s": {"electrons_per_atom": 1.7, "centre_eV": -6.05, "lower_mark_eV": -9.8, "upper_mark_eV": -0.7}, "Sn 5p": {"electrons_per_atom": 2.0, "centre_eV": null, "lower_mark_eV": null, "upper_mark_eV": -1.0}, "Se 4p": {"electrons_per_atom": 4.7, "centre_eV": -2.02, "lower_mark_eV": -3.8, "upper_mark_eV": -1.0}}, "shares_within_0.3_eV_of_the_valence_band_top_percent": {"Se 4p": 54, "Sn 5s": 26, "Sn 5p": 10, "La 5d": 4, "La 4f": 1, "the rest": 4}, "shares_within_0.3_eV_of_the_conduction_band_bottom_percent": {"Sn 5p": 52, "Se 4p": 18, "Sn 5s": 12, "La 4f": 2, "La 5d": 2, "the rest": 14}, "shares_of_the_highest_filled_state_percent": {"Se 4p": 56, "Sn 5s": 26, "Sn 5p": 7, "La 5d": 5, "La 4f": 1, "the rest": 4}, "shares_of_the_lowest_empty_state_percent": {"Sn 5p": 53, "Se 4p": 13, "Sn 5s": 10, "La 5d": 2, "La 4f": 2, "the rest": 19}}, "structure": {"cell": {"a": 8.826, "b": 4.296, "c": 11.507, "beta": 105.86}, "sites": [["Rb", "2e", 0.2413, 0.25, 0.2764], ["La", "2e", 0.6525, 0.25, 0.1515], ["Sn", "2e", 0.1368, 0.25, 0.56], ["Se", "2e", 0.0939, 0.25, 0.7783], ["Se", "2e", 0.5902, 0.25, 0.8856], ["Se", "2e", 0.6571, 0.25, 0.4182]], "relaxed_in": "r²SCAN+rVV10", "starting_structure": "a calculated one from the Alexandria database"}, "ground_state": {"method": "r²SCAN+rVV10", "program": "our DFT code", "energy_above_hull_meV_per_atom": 49, "magnetic_order": "none"}, "notes_on_the_results": {"notes": ["Part of La 5d lies far down, among the s bands, which pull its lower mark down to −11.6 eV, and can pull its centre too, which comes out at −3.10 eV, so neither is given as a value.", "Part of Sn 5p lies far down, among the s bands, which pull its lower mark down to −11.2 eV, and can pull its centre too, which comes out at −3.62 eV, so neither is given as a value.", "The highest energy at which Rb 4p holds most of the states is −10.87 eV, and the next band begins 3.35 eV above that."]}, "run_times": {"this_property": ["Our DFT code, r²SCAN+rVV10 single point with density of states (12 atoms, 54 k-points, 455-point k-mesh for the density of states): 61 s on 16 vCPUs (Intel Xeon)."]}}